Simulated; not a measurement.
{"formula": "C16H19NO3", "space_group": "P-1", "property": "refractive index and optical absorption", "method": {"name": "r²SCAN+rVV10 by independent particles, moved to HSE06's gap, without excitons, local fields, phonons or spin–orbit coupling", "program": "dft", "known_error": "In our tests on three crystals of molecules or rare-gas atoms the refractive index was 6 to 9% too high, partly because their relaxed cells are denser than the measured ones."}, "notes": ["Local fields, which are strong in a molecule or a molecular ion, would lower the index most along its bonds, and can halve the birefringence, though they hardly changed a carbonate's.", "The onsets rest on HSE06's gap, which is too narrow in such crystals, and leave out excitons, which lower a real edge and so take back much of that error, or reverse it. In our two tests, that gap lay 0.3 and 0.4 eV above the measured edge of absorption.", "Coordinates of k are in the reciprocal axes of the conventional cell.", "The remaining notes are on the crystal's structure and ground state.", "In a crystal of molecules, the gap in r²SCAN+rVV10 was typically 35 to 45% narrower than by G₀W₀ in our tests."], "structure": {"cell": {"a": 9.169, "b": 9.322, "c": 9.39, "alpha": 103.67, "beta": 116.3, "gamma": 99.12}, "sites": [["C", "2i", 0.0314, 0.1632, 0.1414], ["C", "2i", 0.0404, 0.2473, 0.04], ["C", "2i", 0.0938, 0.6958, 0.0409], ["C", "2i", 0.1099, 0.8626, 0.8374], ["C", "2i", 0.2011, 0.2139, 0.6279], ["C", "2i", 0.1965, 0.3431, 0.7563], ["C", "2i", 0.2205, 0.7072, 0.5698], ["C", "2i", 0.2184, 0.5772, 0.4357], ["C", "2i", 0.235, 0.7196, 0.019], ["C", "2i", 0.2415, 0.8016, 0.9145], ["C", "2i", 0.2938, 0.8491, 0.5379], ["C", "2i", 0.3518, 0.6294, 0.4181], ["C", "2i", 0.3736, 0.566, 0.7685], ["C", "2i", 0.3772, 0.7214, 0.741], ["C", "2i", 0.4445, 0.7948, 0.5401], ["C", "2i", 0.4692, 0.2145, 0.279], ["H", "2i", 0.0892, 0.6311, 0.1214], ["H", "2i", 0.0723, 0.3205, 0.7482], ["H", "2i", 0.1019, 0.6947, 0.5722], ["H", "2i", 0.1323, 0.1142, 0.2013], ["H", "2i", 0.1204, 0.9324, 0.7631], ["H", "2i", 0.1186, 0.2096, 0.4993], ["H", "2i", 0.1506, 0.2674, 0.0231], ["H", "2i", 0.1297, 0.4616, 0.3761], ["H", "2i", 0.1554, 0.1033, 0.638], ["H", "2i", 0.2068, 0.8555, 0.4156], ["H", "2i", 0.2965, 0.3634, 0.8847], ["H", "2i", 0.3305, 0.2282, 0.6502], ["H", "2i", 0.3389, 0.6746, 0.0815], ["H", "2i", 0.3351, 0.9592, 0.6386], ["H", "2i", 0.3948, 0.565, 0.3403], ["H", "2i", 0.3886, 0.2901, 0.2649], ["H", "2i", 0.3922, 0.1, 0.1831], ["H", "2i", 0.4153, 0.0394, 0.9079], ["H", "2i", 0.4698, 0.1338, 0.485], ["O", "2i", 0.2156, 0.4866, 0.7215], ["O", "2i", 0.4628, 0.1533, 0.9629], ["O", "2i", 0.4975, 0.5222, 0.8301], ["N", "2i", 0.3844, 0.8348, 0.8879]], "relaxed_in": "r²SCAN+rVV10", "starting_structure": "a measured one from the Crystallography Open Database"}, "values": {"refractive_index_at_long_wavelengths": 1.69, "electronic_permittivity": 2.84, "refractive_index_at_589_nm": 1.71, "refractive_index_at_589_nm_by_polarisation": {"at 53° from b": 1.6, "at 37° from b": 1.73, "at 11° from a": 1.8}, "birefringence_at_long_wavelengths": 0.18, "birefringence_at_589_nm": 0.202, "abbe_number": 35, "onset_of_direct_absorption_at_1_per_μm_eV": 4.86, "onset_above_band_gap_eV": 0.06, "onset_of_direct_absorption_at_10_per_μm_eV": 4.88, "direct_absorption_at_589_nm_per_μm": 0, "efficiency_of_an_ideal_solar_cell_0.5_μm_thick_by_direct_absorption_percent": 0.0}, "ground_state": {"method": "r²SCAN+rVV10", "program": "dft", "energy_above_hull_meV_per_atom": 234, "magnetic_order": "none"}, "notes_on_the_results": {"notes": ["Every transition is moved up by 1.03 eV, which makes the least direct gap 4.86 eV, as in HSE06. The band gap in HSE06 is 4.81 eV, and without phonons nothing is absorbed between the two.", "The transition across r²SCAN+rVV10's least direct gap, at a point near k = (0, 0.27, −0.02), is weak: its Kane energy 2|p|²/m is 0.58 eV, as a mean over polarisations. The first transition at that point whose mean Kane energy is 1 eV or more lies 1.16 eV higher. But absorption is strong just above that gap, so the transition across the least direct gap doesn't describe the edge.", "Some polarisation reaches 1 per μm at 4.86 eV, and at 5.36 eV all of them do, a spread of 0.50 eV. The first polarisation lies at 11° from a and the last at 48° from b, 80° apart.", "Up to 12 eV, the mean ε₂, smoothed by 0.1 eV, has peaks of 0.69 at 5.0 eV, 3.4 at 6.1 eV and 0.91 at 7.8 eV."]}, "run_times": {"this_property": ["HSE06 single point with band energies (78 atoms, 8 k-points, bands at 6 k-points): 48 s on 32 vCPUs (Intel Xeon).", "r²SCAN+rVV10 single point with independent-particle optics (78 atoms, 3×3×3 k-mesh, 279 bands, k·p interpolation between the k-points): 52 s on 16 vCPUs (Intel Xeon).", "r²SCAN+rVV10 single point with independent-particle optics (78 atoms, 3×3×3 k-mesh, 1 k-point for the optics, 112 empty bands): 37 s on 16 vCPUs (AMD EPYC).", "Together these used 49 vCPU-minutes."]}}